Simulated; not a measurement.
{"formula": "BiSb3S6", "space_group": "P2_1/m", "property": "lattice thermal conductivity", "of": {"temperature_K": 300}, "method": {"name": "the phonons' Boltzmann equation with three-phonon, four-phonon and isotope scattering, and wave-like tunnelling between branches, on forces from r²SCAN+rVV10", "program": "The DFT code, phono3py 4.13 and FourPhonon 1.3, with our own scripts for the force constants", "known_error": "In our tests near 300 K, some in PBEsol, crystals that were too anharmonic for this method or had imaginary modes came out at 0.3 to 4 times the measured value."}, "notes": ["The crystal is taken as perfectly ordered, and any mixing of its elements on one kind of site, as in a solid solution, would usually lower the conductivity, and greatly if their masses differ widely.", "An element's sites are numbered in the order in which the structure lists them.", "Wavevectors q are in the reciprocal axes of the conventional cell.", "The vibrations are calculated without spin–orbit coupling, which can shift them with such heavy atoms.", "The remaining notes are on the crystal's structure and ground state.", "Without spin–orbit coupling, a narrow gap in r²SCAN+rVV10 of a compound of Sb, Te, Hg or Tl can be too wide as well as too narrow.", "With spin–orbit coupling a gap in r²SCAN+rVV10 is usually too narrow, so it needn't be nearer the real one than the gap without."], "caution": "Some of these results are doubtful; see the notes after them.", "structure": {"cell": {"a": 11.314, "b": 3.868, "c": 11.591, "beta": 100.21}, "sites": [["Bi", "2e", 0.1803, 0.25, 0.0144], ["Sb", "2e", 0.3419, 0.25, 0.4112], ["Sb", "2e", 0.5783, 0.25, 0.1589], ["Sb", "2e", 0.9665, 0.25, 0.6916], ["S", "2e", 0.1245, 0.25, 0.4525], ["S", "2e", 0.2715, 0.25, 0.7945], ["S", "2e", 0.62, 0.25, 0.4437], ["S", "2e", 0.6159, 0.25, 0.9572], ["S", "2e", 0.7844, 0.25, 0.7751], ["S", "2e", 0.9591, 0.25, 0.1152]], "relaxed_in": "r²SCAN+rVV10", "starting_structure": "a calculated one from the Alexandria database"}, "values": {"conductivity_W_per_m_K": null}, "ground_state": {"method": "r²SCAN+rVV10", "program": "dft", "energy_above_hull_meV_per_atom": 22, "magnetic_order": "none"}, "notes_on_the_results": {"notes": ["The conductivity isn't settled, since at 300 K the calculated widths of its phonons are on average 9.4% of their frequencies, and we trust this perturbation theory only up to 8%. The fitted force constants give no imaginary phonon.", "Much of the heat would pass by tunnelling between modes, which this method overestimates in a crystal of weakly bound layers, chains or molecules. The solution itself came to 0.73 W/(m K), as a mean over directions. That and the figures below may be far off, and count as no values. In our tests, crystals that were too anharmonic mostly came out at 0.4 to 0.9 times their measured conductivities, but CuI at 4 times. The force constants were fitted to the forces in 70 randomly displaced supercells, with Born charges found by perturbation theory with r²SCAN.", "By direction, the solution came to 0.55 W/(m K) along a, 1.20 along b and 0.42 along c, and its principal values are 0.37, 0.63 and 1.20. The lowest lies 24° from c. The lowest isn't settled, since much of it is tunnelling between modes, which this method overestimates across weakly bound layers or chains. The middle principal value, 0.63, may be too high, since 53% of it is tunnelling between modes, which this method overestimates across weakly bound chains or molecules.", "The heat capacity is 1.56 MJ/(m³ K). In displacements as large as classical thermal motion's, the cubic forces are 19% of the harmonic ones. The strongest bonds set that figure, which says little of a loosely held atom. Over all the modes, most of which carry little heat, the phonons' widths are on average 9.4% of their frequencies. Four-phonon collisions make 18% of the scattering of those that carry the heat.", "Half of the heat is carried by phonons below 40 cm⁻¹, and nine tenths below 127, in a spectrum that reaches 349. Half is carried by free paths of over 3.4 nm, in modes that hold 1.9% of the heat capacity. Half is carried by phonons that are faster than 1.6 km/s, and half by those that live longer than 2.2 ps. These medians follow whichever modes still carry the heat, so more scattering can raise them.", "By frequency, in steps of 20 cm⁻¹ from zero, the shares of the heat are 27, 23, 11, 16, 6, 6, 4, 1, 1 and 0%, with 5% above 200. By branch, counted from the lowest at each wavevector, the first 6 carry 12, 16, 13, 3, 4 and 3%, and the other 54 together 49%.", "These are the 8 modes with the largest shares of the heat on this mesh of 325 wavevectors, each with its number of equivalent wavevectors, its frequency, speed and lifetime, and their joint share: branch 3 at q = (0, 1/13, 0), ×2, 28 cm⁻¹, 3.8 km/s, 9.1 ps, 3.4%; branch 2 at q = (0, 0, 1/5), ×2, 10 cm⁻¹, 2.1 km/s, 27 ps, 2.6%; branch 3 at q = (0, 0, 1/5), ×2, 16 cm⁻¹, 2.6 km/s, 17 ps, 2.5%; branch 1 at q = (1/5, 0, 0), ×2, 7 cm⁻¹, 1.9 km/s, 30 ps, 2.5%; branch 2 at q = (1/5, 0, −1/5), ×2, 12 cm⁻¹, 2.3 km/s, 21 ps, 2.3%; branch 2 at q = (1/5, 0, 0), ×2, 14 cm⁻¹, 2.2 km/s, 21 ps, 2.2%; branch 2 at q = (1/5, 1/13, 0), ×4, 19 cm⁻¹, 1.9 km/s, 11 ps, 1.6%; branch 3 at q = (1/5, 0, 0), ×2, 20 cm⁻¹, 3.4 km/s, 6.2 ps, 1.6%. The modes nearest Γ also stand for the longer waves that the mesh misses, so their shares, and those of the lowest frequencies, depend on the mesh. The four-phonon rates are sampled at random, so the lifetime and share of a mode that is scattered mostly that way can be far off.", "It would be 14% higher without four-phonon scattering, the same with one isotope of each element, and 1% lower by relaxation times, which treat every collision as resisting the flow. Tunnelling between modes gives 44% of it, or 0.32 W/(m K), which is left out of the shares of the heat above. Our own correction for the longest sound waves, which phono3py's mesh samples poorly, gives 7% of the conductivity. In grains of 100 nm, whose walls scatter every phonon, it is 0.69 W/(m K), or 95% as much. Of the heat in those grains, tunnelling aside, half is carried below 51 cm⁻¹ and nine tenths below 132, and the lowest three branches carry 36%. Tunnelling isn't calculated again for the mean values without four-phonon scattering, with one isotope of each element and in grains, but is held at 0.32 W/(m K).", "By the fitted force constants, the lowest optical mode at Γ is 27 cm⁻¹, moving the atoms mostly along b, with 70% of its kinetic energy on Sb (66% on Sb3) and 24% on Bi; and the lowest mode of the waves that double the cell, at q = (1/2, 0, 0), is 13 cm⁻¹, moving the atoms mostly along c, with 72% of its kinetic energy on Bi, 17% on Sb (11% on Sb1) and 11% on S. Under 40 cm⁻¹ the fit can be off by tens of cm⁻¹, and can hide a weak instability.", "At 300 K its phonons are strongly damped. Heat then also shifts their frequencies, which is left out, and can change the value by a third or more.", "Its harmonic spectrum, by frozen waves, leaves it unsettled whether any mode is imaginary."]}, "run_times": {"this_property": ["Drawing of randomly displaced supercells: 2 s on 4 vCPUs (AMD EPYC).", "r²SCAN+rVV10 single point, 46 runs: from 12 s (60 atoms, 5 k-points) to 63 s (100 atoms, 2×2×2 k-mesh) on 16 vCPUs, summing to 21 min.", "r²SCAN+rVV10 single point, 9 runs: from 3 s (60 atoms, 2×2×2 k-mesh) to 4 s (100 atoms, 2×2×2 k-mesh) on one H100 GPU, summing to 31 s.", "r²SCAN+rVV10 single point, 19 runs: from 35 s (60 atoms, 5 k-points) to 3.1 min (80 atoms, 2×2×2 k-mesh) on 4 vCPUs, summing to 27 min.", "r²SCAN DFPT permittivity and Born charges with their ground state (20 atoms, 48 k-points, further k-points of its own for the field's response): 96 s on 16 vCPUs (Intel Xeon 6975P-C).", "phono3py and FourPhonon, phonon Boltzmann transport with three-phonon scattering and randomly sampled four-phonon processes, after a fit of force constants to given forces (20 atoms, 325 three-phonon q-points): 7.1 min on 16 vCPUs (AMD EPYC).", "Together these used 9.8 vCPU-hours and 31 s of an H100."]}}